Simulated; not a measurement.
{"property": "how strain changes a hop's barrier", "host": "3C-SiC", "formula": "SiC", "defect": "As on a site of Si paired with a vacancy of Si", "symbol": "As_Si–v_Si", "method": "Plane-wave PAW DFT, in a supercell of 256 sites with one k-point away from Γ, Gaussian smearing of 0.01 eV and no symmetry, at 0 K and without vibrations, dispersion or spin–orbit coupling. The starts are the lowest form and the highest saddle of the lowest path for long-range travel that a search with elastic bands had found in r²SCAN, without strain and with an older build. That path keeps the vacancy within 4.4 Å of the guest. r²SCAN relaxed the atoms to 0.005 eV/Å without strain, and to 0.01 at each strain of the series. The saddle, to twice those forces, came from a minimum-mode search that tested its curvature and order once but not its ends, and was mostly followed by relaxations across that mode and our own Newton steps along it. HSE06 and PBEsol each moved the atoms again, without strain. Each method has its own lattice and elastic constants, and its cutoff's middle is 450 eV in r²SCAN, 390 eV in HSE06 and 390 eV in PBEsol. Each relaxed cell was searched for lower electronic states, with an open shell's net spin held. A strained one starts from the unstrained structure and magnetic order, so another form may come lower under strain. Dipoles come from the stress less the perfect supercell's, averaged over the defect's own symmetry.", "known_error": "This kind missed its check against measurements. The main methods missed five measured migration volumes, all small, by 93% of their mean size on average. Only one was in a host with a gap, germanium, where r²SCAN has the right sign but over twice the size. No saddle's anisotropy was checked. A migration volume can depend on the supercell's size, mostly in oxides and Ge. In r²SCAN a larger supercell changed 13 of 77 migration volumes by over 10% and 0.5 Å³, with a median of 19% among those. Ten of them were among the 32 in oxides, and two among the five in Ge.", "definitions": "Strain and stress are positive in tension. The conventional cell's a lies along x and its b in the plane of x and y, and tensors are listed as xx, yy, zz, yz, xz and xy. The elastic dipole is minus the formation energy's slope in the strain, with the atoms' chemical potentials fixed. The relaxation volume is that energy's slope in the pressure, where 1 Å³ is 6.24 meV/GPa. It's the crystal's change of volume at a fixed number of sites. An atom's listed neighbours are only its nearest, and may leave out bonds that are over about a tenth longer. So these volumes and the series leave out the new site that a vacancy's atom may take elsewhere, which its formation volume and enthalpy would include. The barrier is the saddle's energy over the lowest form's, which needn't lie beside it, and leaves out the defect's formation. The migration dipole is the saddle's less the mean over the lowest form's orientations, and a positive migration volume means that pressure raises the barrier. Under biaxial strain the crystal is a film on the named plane with a free face, and under uniaxial stress a bar along the named direction with free sides, both by linear elasticity. Slopes are for the printed orientation under each equivalent plane or direction. The series takes at each sign the one that lowers the energy most, as if the defect could turn, and does so for the form and the saddle separately, so it gives the easiest copy of this hop, which needn't be enough for long-range travel. The barrier's slopes hold only while a strain splits the lowest form's orientations by less than kT.", "notes": ["Another saddle on the path lay within 0.15 eV of this one, and could become the highest under strain.", "This charge needn't be the stable one at a given Fermi level."], "host_crystal": {"space_group": "F-43m", "a_b_c_Å": {"r²SCAN": [4.357, 4.357, 4.357], "HSE06": [4.349, 4.349, 4.349], "PBEsol": [4.356, 4.356, 4.356]}, "volume_per_atom_Å3": {"r²SCAN": 10.34, "HSE06": 10.28, "PBEsol": 10.33}, "bulk_modulus_GPa": {"r²SCAN": 226, "HSE06": 232, "PBEsol": 221}, "elastic_constants_in_r²SCAN_GPa": {"C11": 413, "C12": 133, "C44": 260}, "band_gap_eV": {"r²SCAN": 1.72, "HSE06": 2.22, "PBEsol": 1.24}, "gap_under_pressure_meV_per_GPa": {"r²SCAN": -2.8, "HSE06": -2.6, "PBEsol": -4.0}}, "lowest_form": {"charge": 0, "net_spin_μB": 1, "structure_in_r²SCAN": {"point_group_within_0.04_Å": "m", "in_words": "One As has 3 C at 1.97 to 1.99 Å, and lies on a site of Si, which in the perfect crystal has 4 neighbours at a mean 1.89 Å. One C has 3 C at 1.58 Å, and lies 0.47 Å from a site of Si, which in the perfect crystal has 4 neighbours at a mean 1.89 Å. A site of C, which in the perfect crystal has 4 neighbours at a mean 1.89 Å, is empty, with 2 Si at 1.78 Å, 1 As at 1.82 Å and 1 C at 2.36 Å from its middle. The largest moments, in μB, are 0.46 on C.", "nearest_atoms_Å": ["As -1.15 -1.15 -0.25", "C 1.25 1.25 -0.56", "C 1.98 1.98 0.64", "C 1.98 0.07 -1.30", "C 0.07 1.98 -1.30", "Si 0.85 -1.02 1.99", "Si -1.02 0.85 1.99", "C -0.10 -2.32 -1.44", "C -2.32 -0.10 -1.44", "C -2.33 -2.33 0.82"]}, "Bader_charges_and_volumes_in_r²SCAN": "As +0.79 e and 15.1 Å³; C -0.08 e and 8.9 Å³; the perfect host's C -2.89 e and 16.4 Å³; the perfect host's Si +2.89 e and 4.2 Å³", "elastic_dipole_eV": {"r²SCAN": [-11.4, -11.4, -0.9, -2.3, -2.3, 16.1], "HSE06": [-12.4, -12.4, -1.9, -2.3, -2.3, 16.5], "PBEsol": [-12.2, -12.2, -2.8, -2.3, -2.3, 15.1]}, "relaxation_volume_Å3": {"r²SCAN": -5.6, "HSE06": -6.1, "PBEsol": -6.5}}, "saddle": {"charge": 0, "net_spin_μB": 1, "structure_in_r²SCAN": {"point_group_within_0.04_Å": "1", "in_words": "One As has 4 C at 1.92 to 1.95 Å, and lies on a site of Si, which in the perfect crystal has 4 neighbours at a mean 1.89 Å. One Si lies between the sites, with 1 C at 1.79 Å and 2 C at 2.00 to 2.06 Å. A site of Si, which in the perfect crystal has 4 neighbours at a mean 1.89 Å, is empty, with 4 C at 1.89 to 2.09 Å from its middle. A site of Si, which in the perfect crystal has 4 neighbours at a mean 1.89 Å, is empty, with 4 C at 1.93 to 2.10 Å from its middle. The largest moments, in μB, are 0.56 on C, 0.52 on C and -0.48 on C.", "nearest_atoms_Å": ["Si -0.36 -0.42 0.71", "As 0.11 0.86 -2.37", "C 1.43 -0.28 0.78", "C -1.04 -0.17 -1.22", "C -1.02 -2.30 0.91", "C 1.26 1.98 -1.32", "C -1.01 -0.33 2.93", "C -1.02 1.90 0.73", "C 1.23 -0.24 -3.52", "C -0.99 1.98 -3.53", "C 1.36 -2.50 -1.45", "C 1.36 2.07 3.12"]}, "Bader_charges_and_volumes_in_r²SCAN": "As +1.37 e and 11.4 Å³; Si +2.57 e and 5.7 Å³", "elastic_dipole_eV": {"r²SCAN": [16.0, 1.2, 0.1, -7.7, -0.4, -0.1], "HSE06": [16.0, 2.6, 0.4, -7.5, -0.5, -0.2], "PBEsol": [15.0, -3.3, -2.5, -9.4, -0.8, -0.6]}, "relaxation_volume_Å3": {"r²SCAN": 4.1, "HSE06": 4.4, "PBEsol": 2.2}}, "hop": {"largest_moves_between_its_ends": "Si by (0.0, 2.2, 2.2) Å", "barrier_eV": {"r²SCAN": 4.36, "HSE06": 4.9, "PBEsol": 5.1}, "migration_dipole_eV": {"r²SCAN": [23.9, 9.2, 8.1, -7.7, -0.4, -0.1], "HSE06": [24.9, 11.5, 9.3, -7.5, -0.5, -0.2], "PBEsol": [24.0, 5.8, 6.5, -9.4, -0.8, -0.6]}, "migration_volume_Å3": {"r²SCAN": 9.7, "HSE06": 10.5, "PBEsol": 8.7}, "slopes_of_the_barrier": {"meV_per_%_of_biaxial_strain": {"(0 0 1)": {"r²SCAN": -279, "HSE06": -302, "PBEsol": -252}, "(0 1 0)": {"r²SCAN": -260, "HSE06": -265, "PBEsol": -264}, "(1 0 0)": {"r²SCAN": -18, "HSE06": -40, "PBEsol": 46}}, "meV_per_%_of_strain_under_uniaxial_stress": {"[1 1 0]": {"r²SCAN": -147, "HSE06": -158, "PBEsol": -128}, "[1 -1 0]": {"r²SCAN": -149, "HSE06": -162, "PBEsol": -139}, "[1 0 -1]": {"r²SCAN": -142, "HSE06": -145, "PBEsol": -148}, "[0 1 1]": {"r²SCAN": 63, "HSE06": 50, "PBEsol": 113}, "[0 1 -1]": {"r²SCAN": -82, "HSE06": -92, "PBEsol": -64}, "[1 0 1]": {"r²SCAN": -135, "HSE06": -136, "PBEsol": -132}}}, "classical_rates_with_an_assumed_prefactor_of_1e13_per_s": {"at_400_°C": {"log10_of_hops_per_s": {"r²SCAN": -19.6, "HSE06": -23.7, "PBEsol": -25.2}, "factor_at_1_GPa_of_pressure": {"r²SCAN": 0.35, "HSE06": 0.32, "PBEsol": 0.39}, "range_of_the_methods_in_decades": 5.5}, "at_1000_°C": {"log10_of_hops_per_s": {"r²SCAN": -4.3, "HSE06": -6.4, "PBEsol": -7.2}, "factor_at_1_GPa_of_pressure": {"r²SCAN": 0.58, "HSE06": 0.55, "PBEsol": 0.61}, "range_of_the_methods_in_decades": 2.9}}}, "agreement_of_the_methods": "Each of the defect's volumes and slopes has 3 methods. Of the 12 that aren't close to zero, they differ on the sign of 1 (the biaxial slope for the barrier on (1 0 0)), and their range is a median 17% of the largest size.", "series_in_r²SCAN": {"hydrostatic_pressure": {"volume_change_%": [-1.5, 0.0, 1.5], "pressure_GPa": [3.5, 0.0, -3.29], "lowest_form": {"change_in_formation_energy_meV": [-126, 0, 112], "mean_distance_from_As_to_its_3_nearest_C_Å": [1.967, 1.977, 1.986]}, "saddle": {"change_in_formation_energy_meV": [84, 0, -90], "mean_distance_from_As_to_its_4_nearest_C_Å": [1.923, 1.933, 1.943], "mean_distance_from_an_empty_site_of_Si_to_its_neighbours_less_any_that_has_left_its_site_Å": [1.973, 1.989, 2.005]}, "barrier_eV": [4.569, 4.359, 4.157]}, "biaxial_strain_on_(0 0 1)_unless_another_is_named": {"strain_%": [-2.0, -1.0, 0.0, 1.0, 2.0], "stress_GPa": [-9.86, -4.76, 0.0, 4.44, 8.59], "volume_change_per_unit_strain": 1.35, "lowest_form": {"plane": ["(0 0 1)", "(0 0 1)", null, "(0 1 0)", "(0 1 0)"], "change_in_formation_energy_meV": [-520, -241, 0, 38, 56], "mean_distance_from_As_to_its_3_nearest_C_Å": [1.963, 1.969, 1.977, 1.987, 1.997]}, "saddle": {"plane": ["(1 0 0)", "(1 0 0)", null, "(0 0 1)", "(0 0 1)"], "change_in_formation_energy_meV": [-211, -98, 0, -194, -419], "mean_distance_from_As_to_its_4_nearest_C_Å": [1.914, 1.924, 1.933, 1.943, 1.952], "mean_distance_from_an_empty_site_of_Si_to_its_neighbours_less_any_that_has_left_its_site_Å": [1.966, 1.977, 1.989, 2.002, 2.016]}, "barrier_eV": [4.669, 4.503, 4.359, 4.127, 3.884]}, "uniaxial_stress_along_[1 1 0]_unless_another_is_named": {"strain_%": [-1.0, 0.0, 1.0], "stress_GPa": [-5.02, 0.0, 4.75], "volume_change_per_unit_strain": 0.72, "lowest_form": {"direction": ["[1 -1 0]", null, "[1 1 0]"], "change_in_formation_energy_meV": [-279, 0, -43], "mean_distance_from_As_to_its_3_nearest_C_Å": [1.97, 1.977, 1.978]}, "saddle": {"direction": ["[0 1 1]", null, "[1 -1 0]"], "change_in_formation_energy_meV": [-131, 0, -104], "mean_distance_from_As_to_its_4_nearest_C_Å": [1.929, 1.933, 1.939], "mean_distance_from_an_empty_site_of_Si_to_its_neighbours_less_any_that_has_left_its_site_Å": [1.981, 1.989, 1.995]}, "barrier_eV": [4.507, 4.359, 4.298]}}, "run_times": ["r²SCAN relaxation and search for lower states of the perfect supercell, in the DFT code (256 atoms): 128 s on 8 vCPUs (AMD EPYC).", "r²SCAN relaxation and search for lower states, in the DFT code (255 atoms): 2,832 s on 8 vCPUs (Intel Xeon).", "r²SCAN relaxations and searches for lower states under strain of the perfect supercell, in the DFT code, 7 runs (256 atoms): 185 to 572 s each on 8 vCPUs (AMD EPYC).", "r²SCAN relaxations and searches for lower states under strain, in the DFT code (255 atoms): 1,965 s on 8 vCPUs (AMD EPYC).", "r²SCAN saddle search and search for lower states, in the DFT code (255 atoms): 7,134 s on 8 vCPUs (Intel Xeon).", "r²SCAN saddle searches and searches for lower states under strain, in the DFT code (255 atoms): 7,433 s on 8 vCPUs (Intel Xeon).", "HSE06 relaxation and search for lower states of the perfect supercell, in the DFT code (256 atoms): 32 s on one H200.", "HSE06 relaxation and search for lower states, in the DFT code (255 atoms): 30 s on one H100.", "HSE06 saddle search and search for lower states, in the DFT code (255 atoms): 49 s on one H100.", "PBEsol relaxation and search for lower states of the perfect supercell, in the DFT code (256 atoms): 73 s on 8 vCPUs (AMD EPYC).", "PBEsol relaxation and search for lower states, in the DFT code (255 atoms): 212 s on 8 vCPUs (AMD EPYC).", "PBEsol saddle search and search for lower states, in the DFT code (255 atoms): 1,491 s on 8 vCPUs (AMD EPYC 9755)."]}